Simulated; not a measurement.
{"formula": "Mg2ZrTiN4", "space_group": "P2/m", "property": "band gap under pressure", "method": {"name": "r²SCAN, from cells of slightly less and more volume with the shape and atoms relaxed, at 0 K", "program": "dft", "known_error": "In our tests of r²SCAN on nine mostly stiff crystals without moments, the gap's dE/d ln V was on average 1.0 eV from the measured one and its dE/dP 7 meV per GPa, though a soft crystal's error per GPa can be many times that."}, "caution": "Some of these results are doubtful; see the notes after them.", "values": {"gap_slope_with_pressure_meV_per_GPa": -4.5, "gap_slope_with_log_volume_eV": 0.9, "least_direct_gap_slope_with_log_volume_eV": 0.9, "hydrostatic_bulk_modulus_GPa": 200}, "structure": {"cell": {"a": 5.369, "b": 3.12, "c": 5.392, "beta": 109.52}, "sites": [["Mg", "1a", 0, 0, 0], ["Mg", "1f", 0, 0.5, 0.5], ["Zr", "1e", 0.5, 0.5, 0], ["Ti", "1g", 0.5, 0, 0.5], ["N", "2m", 0.2637, 0, 0.7444], ["N", "2n", 0.2678, 0.5, 0.2653]], "relaxed_in": "r²SCAN", "starting_structure": "a calculated one from the Alexandria database"}, "ground_state": {"method": "r²SCAN", "program": "dft", "energy_above_hull_meV_per_atom": 39, "band_gap_eV": 0.91, "magnetic_order": "none"}, "notes_on_the_results": {"notes": ["With 2% less and more volume (steps of 0.02 in ln V), and the shape and atoms relaxed, the pressure changes by +4.17 and −3.84 GPa, which is a bulk modulus of 200 GPa. Each 1% of volume changes a by 0.39%, b by 0.31% and c by 0.30%, and the angles too.", "The r²SCAN gap changes by −19 meV when squeezed and by +17 meV when stretched, so dE/d ln V is 0.90 eV and dE/dP is −4.5 meV per GPa.", "The gap stays direct, so the least direct gap has nearly the same slope.", "A slope of under 1 eV in the volume is within the method's error, so even its sign is unsure.", "The remaining notes are on the crystal's structure and ground state.", "At its size, the gap in r²SCAN is typically 20 to 40% too narrow, by our tests, and can be under half the real one."]}, "run_times": {"this_property": ["r²SCAN relaxation in a fixed cell, 7 runs (8 atoms, 420 k-points): from 5 s (1 step) to 10 s (3 steps) on 16 vCPUs (AMD EPYC), summing to 54 s.", "r²SCAN single point with band energies, 3 runs (8 atoms, 250 k-points): from 12 s (bands at 108 k-points) to 12 s (bands at 94 k-points) on 4 vCPUs (AMD EPYC), summing to 36 s.", "Together these used 17 vCPU-minutes."]}}